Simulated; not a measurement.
{"formula": "Ta2Ni9Al", "space_group": "P4/mmm", "property": "electric field gradients and quadrupole couplings", "method": {"name": "r²SCAN", "program": "our DFT code", "known_error": "In our tests on 74 crystals, 83 quadrupole couplings of various elements lay typically 10% from the measured ones, and within 25% four times in five, though small ones can be far off."}, "notes": ["The gradients are for atoms at rest. Vzz is the tensor's principal value of largest size. A coupling is the size of eQVzz/h, for the isotope's tabulated quadrupole moment Q (Stone, IAEA, INDC(NDS)-0833, 2021). A site's number counts its element's sites in the structure's order.", "Spin–orbit coupling is left out, which can move the gradients at and beside Ta. In our tests it moved some heavy elements' by next to nothing, and Bi's in Bi₂Se₃ by over half.", "The gradient at Ni1, Ni2, Ni3 and Ni4 is less sure than the known error says. In our repeats of gradients over 0.3 × 10²¹ V/m² that passed our other checks, our DFT code's and VASP's sizes differed by over a quarter at 17 of 48 sites of Ni and 12 of 44 of Ir, against 4% of all others."], "caution": "Some of these results are doubtful; see the notes after them.", "structure": {"cell": {"a": 3.614, "c": 10.731}, "sites": [["Ta", "2g", 0, 0, 0.3258], ["Ni", "1c", 0.5, 0.5, 0], ["Ni", "2e", 0, 0.5, 0.5], ["Ni", "2h", 0.5, 0.5, 0.3326], ["Ni", "4i", 0, 0.5, 0.1628], ["Al", "1a", 0, 0, 0]], "relaxed_in": "r²SCAN", "starting_structure": "a calculated one from the Alexandria database"}, "values": {"sites": {"Ta": {"Vzz_1e21_V_per_m2": 1.58, "asymmetry": 0.0, "isotope": "181Ta", "quadrupole_coupling_size_MHz": 121, "highest_NQR_line_MHz": 26.0}, "Ni1": {"Vzz_1e21_V_per_m2": -2.1, "asymmetry": 0.0, "isotope": "61Ni", "quadrupole_coupling_size_MHz": 8.22, "highest_NQR_line_MHz": 4.11}, "Ni2": {"Vzz_1e21_V_per_m2": -2.58, "asymmetry": 0.22, "isotope": "61Ni", "quadrupole_coupling_size_MHz": 10.1, "highest_NQR_line_MHz": 5.1}, "Ni3": {"Vzz_1e21_V_per_m2": -2.96, "asymmetry": 0.0, "isotope": "61Ni", "quadrupole_coupling_size_MHz": 11.6, "highest_NQR_line_MHz": 5.8}, "Ni4": {"Vzz_1e21_V_per_m2": -2.57, "asymmetry": 0.19, "isotope": "61Ni", "quadrupole_coupling_size_MHz": 10.1, "highest_NQR_line_MHz": 5.07}, "Al": {"Vzz_1e21_V_per_m2": -0.07, "asymmetry": 0.0, "Vzz_axis": "along c", "isotope": "27Al", "quadrupole_coupling_size_MHz": 0.236, "highest_NQR_line_MHz": 0.071}}}, "ground_state": {"method": "r²SCAN", "program": "our DFT code", "energy_above_hull_meV_per_atom": 44, "magnetic_order": "none"}, "notes_on_the_results": {"notes": ["At Al, a coarser mesh of k-points changes the gradient by 23%.", "By Löwdin's projections, Al's p orbital along the axis of Vzz holds 0.93 electrons, and the two across it 0.88 each on average. These counts move charge from anions to cations, so they compare only between sites with like neighbours, and to about 0.03 electron. In our tests an imbalance of under 0.2 electron followed the gradient poorly.", "At Ta, Ni1, Ni2, Ni3 and Ni4, a coarser mesh of k-points may change the gradient by up to a quarter, or by 0.04 × 10²¹ V/m² where it is small."]}, "run_times": {"this_property": ["Our DFT code, r²SCAN single point with electric field gradients (12 atoms, 1,296 k-points): 13 s on 16 vCPUs (AMD EPYC).", "Our DFT code, r²SCAN single point with electric field gradients (12 atoms, 588 k-points): 52 s on 4 vCPUs (Intel Xeon).", "Our DFT code, r²SCAN single point (12 atoms, 588 k-points): 65 s on 4 vCPUs (Intel Xeon).", "Together these used 11 vCPU-minutes."]}}